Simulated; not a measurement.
{"formula": "Ag2Zn5Ga5", "space_group": "C2/m", "property": "orbital make-up of the electronic states", "method": {"name": "r²SCAN, with Löwdin's projections of the states", "program": "our DFT code", "known_error": "In our tests on 61 crystals, our DFT code and VASP agreed within 0.05 eV on a centre and 1 point on a share nine times in ten, but another choice of orbitals often changes a share by 10 to 60% of itself, and typically moves a centre by 0.1 eV, or by 0.3 for an early metal's d and 0.7 for a metal's p."}, "notes": ["Our DFT code projects the states on free atoms' orbitals, made orthogonal by Löwdin's method, and our own script averages over energy, so counts and shares are approximate.", "A shell's centre is the mean energy of the middle 80% of its filled states, over all its element's atoms, and its marks are the means around their 10% and 90% points. Its count includes its share of the bonds, so a formally empty shell has one too.", "In our tests against measurement (in arXiv:1505.05245 and arXiv:2007.11150), r²SCAN put the d states of Zn and Cd 1.6 to 3.2 eV too high.", "Energies are from the Fermi level, and states are counted down to −12 eV, or −17 for Zn 3d, Ga 4s and Ga 4p. A shell may have gaps between its marks, so its centre is a mean and needn't be a level. Weight in a distant band can pull a mark far out, and the centre too.", "Densities of states are of both spins, and are converged to about 5%, except beside narrow peaks and in dips. Those at the Fermi level are averaged over about 0.1 eV, so beside a steep edge they take in its tail.", "The rest of the states lies in shells that aren't named, such as most elements' outer s, or in no orbital, as between the atoms. Most metals' empty p shells aren't projected on, so their neighbours' counts and shares take in part of that weight."], "caution": "The crystal's structure or ground state is in some doubt; see the notes after the results.", "structure": {"cell": {"a": 12.672, "b": 2.872, "c": 10.975, "beta": 90.69}, "sites": [["Ag", "4i", -0.0438, 0, 0.766], ["Zn", "2a", 0, 0, 0], ["Zn", "4i", 0.1376, 0, 0.6404], ["Zn", "4i", 0.3245, 0, 0.9141], ["Ga", "2d", 0, 0.5, 0.5], ["Ga", "4i", 0.1915, 0, 0.4011], ["Ga", "4i", 0.3509, 0, 0.1534]], "relaxed_in": "r²SCAN", "starting_structure": "a calculated one from the Alexandria database"}, "values": {"filled_shells": {"Ag 4d": {"electrons_per_atom": 9.8, "centre_eV": -5.4, "lower_mark_eV": -6.6, "upper_mark_eV": -4.3}, "Zn 3d": {"electrons_per_atom": 10.0, "centre_eV": -7.86, "lower_mark_eV": -8.3, "upper_mark_eV": -7.3}, "Ga 4s": {"electrons_per_atom": 1.4, "centre_eV": -5.93, "lower_mark_eV": -9.9, "upper_mark_eV": -1.3}, "Ga 4p": {"electrons_per_atom": 2.5, "centre_eV": -3.98, "lower_mark_eV": -8.6, "upper_mark_eV": -0.7}}, "states_at_the_fermi_level_per_eV_per_atom": 0.28, "mean_states_per_eV_per_atom_in_ranges_from_the_fermi_level": {"−1.5 to 0 eV": 0.3, "−0.3 to 0 eV": 0.29, "0 to 0.3 eV": 0.27, "0 to 1.5 eV": 0.3}, "shares_at_the_fermi_level_percent": {"Ga 4p": 45, "Ga 4s": 16, "Ag 4d": 3, "Zn 3d": 1, "the rest": 35}, "states_at_the_fermi_level_per_eV_per_atom_of_its_element": {"Ag 4d": 0.047, "Zn 3d": 0.009, "Ga 4s": 0.11, "Ga 4p": 0.31}}, "ground_state": {"method": "r²SCAN", "program": "our DFT code", "energy_above_hull_meV_per_atom": 123, "magnetic_order": "none"}, "notes_on_the_results": {"notes": ["Within 1.5 eV of the Fermi level the density of states, per eV and atom and averaged over about 0.1 eV, is highest (0.35) at the upper end of that range. Within 1.5 eV of the Fermi level it is lowest (0.25) at +0.35 eV.", "The remaining notes are on the crystal's structure and ground state.", "The crystal's relaxation moved far from the starting structure."]}, "run_times": {"this_property": ["Our DFT code, r²SCAN single point with density of states (12 atoms, 676 k-points, 3,174-point k-mesh for the density of states): 2.4 min on 16 vCPUs (Intel Xeon)."]}}